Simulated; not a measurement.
{"formula": "LaRh4O8", "space_group": "R-3m", "property": "plasma frequency and Fermi velocity", "method": {"name": "r²SCAN", "program": "The DFT code and BoltzTraP2 26.3.1", "known_error": "In our tests on 28 metals, its plasma frequencies missed the measured ones by 13% in the median and were mostly too high, most of all in the magnets Fe and FeSn, at 1.7 and 2.6 times the measured."}, "notes": ["BoltzTraP2 interpolated the bands from 891 irreducible k-points. The sums over the Fermi surface are at 300 K, without spin–orbit coupling. The plasma frequency is Drude's, unscreened. All electrons are taken to have one mean free path λ, which isn't calculated. Correlations that make electrons heavier are left out.", "These are the figures of the magnetic order that is given, and can change much with that order.", "The remaining notes are on the crystal's structure and ground state.", "Without a U, r²SCAN can turn an insulating oxide or halide with moments into a metal.", "r²SCAN can give a metal moments that are too large, or that the real one lacks, and can choose the wrong order."], "caution": "Some of these results are doubtful; see the notes after them.", "values": {"plasma_frequency_eV": 0.64, "rms_fermi_velocity_1e5_m_per_s": 1.54, "resistivity_times_mean_free_path_1e-16_ohm_m2": 203, "lowest_plasma_frequency_eV": 0.08, "highest_plasma_frequency_eV": 0.78, "resistivity_times_mean_free_path_along_best_axis_1e-16_ohm_m2": 137, "resistivity_times_mean_free_path_along_worst_axis_1e-16_ohm_m2": null, "spin_polarisation_of_current_percent": -99}, "structure": {"cell": {"a": 6.156, "c": 16.311}, "sites": [["La", "3a", 0, 0, 0], ["Rh", "3b", 0, 0, 0.5], ["Rh", "9d", 0.5, 0, 0.5], ["O", "6c", 0, 0, 0.2228], ["O", "18h", 0.1664, 0.8336, 0.5626]], "relaxed_in": "r²SCAN", "starting_structure": "a calculated one from the Alexandria database"}, "ground_state": {"method": "r²SCAN", "program": "dft", "energy_above_hull_meV_per_atom": 60, "magnetic_order": "ferromagnetic", "kind_of_order_is_decided_in_this_method": false}, "notes_on_the_results": {"notes": ["The plasma frequency is 0.78 eV in the ab plane and 0.08 along c, with a root mean square of 0.64.", "The resistivity times λ is 137 × 10⁻¹⁶ Ω m² in the ab plane and 6700 along c, with a harmonic mean of 203. A product of over 999 isn't given as a value, since it is only rough, and the k-mesh's noise can make it far too low.", "The mean plasma frequency is 0.03 eV for the majority spin and 0.64 eV for the minority spin, which add in squares. In these sums the two spins have 0.00 and 0.09 states per eV and atom. With one relaxation time, the current's spin polarisation is 99%, in favour of the minority spin.", "A plasma frequency under 0.2 eV may be mostly the k-mesh's noise.", "The remaining notes are on the crystal's structure and ground state.", "The magnetic order is undecided, since a rougher run with opposed spins, which are slight within the atomic spheres, ended near or below parallel spins and wasn't followed up.", "The ground state's Fermi level lies about 0.3 eV below a gap of about 1.5 eV, with 1 hole between them for every 13 atoms."]}, "run_times": {"this_property": ["r²SCAN single point with band energies, 8 runs (13 atoms, 8×8×8 k-mesh, spin-polarised): from 13 s (bands at 49 k-points) to 33 s (bands at 320 k-points) on 16 vCPUs, summing to 3.0 min.", "BoltzTraP2, band interpolation and Boltzmann transport, 4 runs (13 atoms, 7 bands): from 3 s (49 irreducible k-points) to 7 s (891 irreducible k-points) on 4 vCPUs (Intel Xeon), summing to 18 s.", "Together these used 49 vCPU-minutes."]}}